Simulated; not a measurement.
{"formula": "Cs5FeO4", "space_group": "P2_1/c", "property": "band gap", "method": {"name": "HSE06, without phonons or spin–orbit coupling", "program": "dft", "known_error": "In our tests on 44 magnetic insulators of 3d metals, HSE06 missed the measured gap, mostly an edge of absorption, by 0.7 eV on average, and was usually too wide."}, "notes": ["Whether the gap is direct is judged in the zone of the magnetic cell, which is twice as large as the crystal's primitive cell and folds its bands.", "Excitations within a partly filled d shell can absorb light far below this gap.", "The remaining notes are on the crystal's structure and ground state.", "r²SCAN+U+rVV10 can choose the wrong magnetic order, or give one to a crystal that really has none."], "values": {"band_gap_eV": 2.69, "gap_type": "direct", "least_direct_gap_eV": 2.69, "sizes_of_the_largest_moments_within_atomic_spheres_μB": {"Fe": 3.74, "O": 0.19}}, "structure": {"cell": {"a": 8.736, "b": 10.64, "c": 11.118, "beta": 97.4}, "sites": [["Cs", "4e", 0.036, 0.1689, 0.0334], ["Cs", "4e", 0.1124, 0.0065, 0.3605], ["Cs", "4e", 0.2732, 0.6475, 0.2379], ["Cs", "4e", 0.3926, 0.5348, 0.6376], ["Cs", "4e", 0.4432, 0.1906, 0.5241], ["Fe", "4e", 0.2199, 0.1701, 0.7694], ["O", "4e", 0.0202, 0.2326, 0.7854], ["O", "4e", 0.2048, 0.0766, 0.6206], ["O", "4e", 0.2888, 0.0637, 0.9054], ["O", "4e", 0.363, 0.1969, 0.258]], "relaxed_in": "r²SCAN+U+rVV10 (U = 2.5 eV on Fe)", "starting_structure": "a calculated one from the Materials Project"}, "ground_state": {"method": "r²SCAN+U+rVV10", "program": "dft", "energy_above_hull_meV_per_atom": 0, "band_gap_eV": 1.83, "magnetic_order": "antiferromagnetic"}, "run_times": {"this_property": ["HSE06 single point with band energies (80 atoms, 4 k-points, bands at 1 k-point, spin-polarised): 2.1 min on 32 vCPUs (AMD EPYC)."]}}